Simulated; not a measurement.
{"title": "Selective deposition: RuO₄ [ruthenium tetroxide] on a layer of the inhibitor Hthd [2,2,6,6-tetramethyl-3,5-heptanedione (enol)] on bare Cu(111)", "layer": {"each_molecule_binds_by": "Hthd → C₁₁H₁₉O₂* + ½ H₂", "molecules_in_the_full_cell": 2, "molecules_per_nm2": 1.3, "note": "The layer is taken as given here, whether or not it would form and last at a process's temperature."}, "notation": "A star marks what is bound to the surface, and an inhibitor's group is written as its formula in square brackets.", "series": [{"series": "Selective deposition: RuO₄ [ruthenium tetroxide] on a layer of Hthd [2,2,6,6-tetramethyl-3,5-heptanedione (enol)] on each surface", "what_changes": "the surface"}, {"series": "Selective deposition: each precursor on a layer of Hthd [2,2,6,6-tetramethyl-3,5-heptanedione (enol)] on bare Cu(111)", "what_changes": "the precursor"}, {"series": "Selective deposition: RuO₄ [ruthenium tetroxide] on a layer of each inhibitor on bare Cu(111)", "what_changes": "the inhibitor"}], "method": {"slab": "The slab was cut from the bulk crystal, with 4 atomic layers. The lowest 2 are held at the bulk's places. Its pattern was then repeated in a wider cell. Learned potentials proposed the layer's packing. For this record DFT relaxed all but the 54 held atoms of the slab's 172 (Cu₁₀₈C₂₂H₃₈O₄), in a periodic cell of 13.08 by 13.08 Å at 120° (1.48 nm²) that is 25 Å high. Those atoms and that height are the full layer's.", "dft": "Plane-wave PAW DFT, with a cutoff of 540 eV (around which the plane waves fade out), a 2×2 mesh of k-points shifted from Γ by 0.5 and 0.5 of a step, Gaussian smearing of 0.2 eV and a dipole correction. Each gas is one molecule in a box, at the same cutoff. Structures were converged on r²SCAN+rVV10's own forces, to 0.05 eV/Å, or at worst 0.1, unless a doubt says otherwise, by our optimiser, in which a learned potential only chooses the next point. Each energy is then a single point with a search for lower electronic states, magnetic ones included. The values in optB88-vdW and rev-vdW-DF2 are such single points on r²SCAN+rVV10's structures, and not those methods' own minima or saddles.", "search": "The structures were proposed by the potential PET-MAD (PET-MAD-S 1.6, learned from r²SCAN without spin), with D3(BJ) added. For binding, the whole precursor was dropped on the layer from up to 32 starts, and the lowest were briefly annealed with the layer. A reaction's own start counts as bound too, unless the potential's way in to it has a hump that would hinder it. A lower start behind such a hump is noted, or listed as a reaction if it binds by over 1.8 eV. Each search's energies count from the lowest, in DFT, of a few forms of the layer alone, among them any lower one that it had itself made. These reactions were searched, unless a note says otherwise: the sort that is fastest on the clean face and up to two others, at the roomiest places that the layer leaves, and the likeliest of a few sorts of attack on the inhibitor. For each, the precursor was lowered into the layer from up to 32 starts, held with its bonds half made, and annealed. The lowest structures were climbed to saddles, or scanned along those bonds. Where the top was low, the precursor was also drawn back out by stages, to look for a higher point on its way in. DFT then converged the best path's top and its products, but didn't follow the path between them. A saddle has a negative curvature in DFT along the reacting bonds, and may have soft unstable motions besides. Where none was reached, the top is a structure that springs held, without the springs' energy, which can lie above or below the true saddle. Where the way in has a top too, the values are for the one whose free energy at 500 K is estimated to be higher, and each rate takes whichever is higher by its own method and temperature. A second learned potential also annealed some of the best structures, and its structure is used where DFT found that clearly lower. A lower pose or path, or another reaction altogether, may exist.", "warnings": "The optimiser's points go through the program's interface for dynamics, which can warn of a trajectory's energy whenever the search jumps to an unrelated structure. A real change of electronic state at a given structure shows against its single point, and is then listed as a doubt.", "states": "All of these are r²SCAN+rVV10's, unless a key names another method. An atom's number is its place in the cell, and a bonded neighbour is any atom within about 1.3 times the sum of the covalent radii, which at a saddle can be a mere contact. Energies count from the surface before the step, with any arriving gas far away. Atoms' moments are Hirshfeld's. The dipole is the whole cell's, and is positive where its positive end is on top. The room above a site is the mean distance to the inhibitors' nearest heavy atom from points 1.5, 3 and 4.5 Å above it, each counted up to 6 Å. Positions are those of the precursor and the atoms that hold it, with the vacuum along +z.", "rates": "Rates are by transition-state theory, from each named method's energies on r²SCAN+rVV10's structures, with a value for each temperature. The spread is the range of the methods' logarithms. rev-vdW-DF2 and optB88-vdW are close kin, so their agreement shows little. Gases are ideal, with their translation, rigid rotation, symmetry number and spin. Vibrations from the clean face are r²SCAN+rVV10's harmonic ones for the same sort of state without the inhibitor, so they leave out any entropy that crowding takes. Estimated vibrations come from a rule of ours, which turns a gas's rigid motions into soft vibrations and is fitted to calculated ones, so their prefactors are only typical ones. On 919 calculated states, most of them outside that fit, it misses the free energy's thermal part by 12% on average (about 13-fold in a rate at 280 °C), and by far more with bulky ligands, so it's shifted to match a like calculated state where there is one. Every site is taken to cover 0.2 nm², to match the calculated one, to ignore its neighbours and to trap each molecule that strikes it while it's empty. Desorption follows from that by detailed balance. “At once” marks a constant over kT/h, about 10¹³ s⁻¹, where this theory fails and no spread is given. A reaction's rate is how fast an unreacted site is converted for good, if that were its only reaction. A product can fall back until its by-product leaves, or until a further step uses it up, which is assumed to take a second. Only the time that a site spends unreacted is counted, so a rate can exceed that step's. The rate includes the wait for a molecule, so it can't exceed the collisions, and methods that all reach that limit may still differ on the barrier. Tunnelling, other conformers and a weakly bound molecule's free gliding are left out, so the spread isn't the whole error. These are single steps on an ideal face, and not rates of growth."}, "known_errors": ["This method's transition states missed our check against measurements: r²SCAN+rVV10 put 18 of 19, mostly of small molecules on silicon and metals, lower against the gas than experiments do, and was off by 0.38 eV on average (76% of their mean size, or 3.7 decades in a rate at 250 °C), and rev-vdW-DF2 by 0.30 eV (59%). A second check judged r²SCAN+rVV10's mean errors by pass marks that we fixed beforehand. Its measurements are mostly of small molecules, and its desorptions mostly of weakly bound ones, near 200 K. The 55 free-energy barriers to desorption from metals were 22% off, mostly too high, which passes, but is no better than guessing one value for all (rev-vdW-DF2 was 30% off, mostly too low, and misses). Without Au and Ag r²SCAN+rVV10's error is 32%, which would miss. The 31 on bare oxides and graphite were 18% off, which passes (rev-vdW-DF2 was 29% off, and misses). The 20 prefactors of desorption were 1.5 decades off, mostly too high, which only just passes, but is no better than guessing one value for all. The 16 free-energy barriers to a first reaction on metals were 26% off, mostly too low, which misses (rev-vdW-DF2 was 26% off, mostly too low, and misses). The 14 free-energy barriers to a layer's decomposition on metals were 51% off, mostly too high, which misses, and is no better than guessing one value for all (rev-vdW-DF2 was 50% off, and misses). The worst was four times too high, in a perfect layer that left its fragments no free site, and 3 more layers gave no value. The 10 chances that a precursor reacts at a collision were 4.2 decades off, too high in 8, which misses, and is no better than guessing one value for all (rev-vdW-DF2 was 4.0 decades off, too high in 8, and misses). About half of those references are our estimates from the dose that saturates a face, whereas the calculation is for its best site. The 12 chances that H₂ or CH₄ reacts at a collision with a metal were 1.6 decades off, too high in 12, which passes (rev-vdW-DF2 was 1.0 decades off, too high in 10, and passes). The 43 full layers' densities were 27% off, which misses. On metals the outcome was right for 42 of 43 molecules that react on heating, and 18 of 27 that leave whole, which misses. Another 5 of its slowest cases hadn't ended. No rate was checked for a precursor of Mo, Ru or Hf, on a native oxide, or for any precursor on a layer.", "The layer is one packing in a small periodic cell, on an ideal slab, and a missing molecule repeats in every cell. A real layer has a range of gaps, and boundaries and dirt, and can spread aside to make room. A co-reactant can also change it, as by hydrolysing a silane's remaining ligands. So these numbers don't say whether a real film grows. No barrier in a layer has been checked against a measurement.", "Forty cases on layers were searched again, from another seed and with twice the effort. In r²SCAN+rVV10, 76 bound states moved by 0.06 eV on average (5% of the binding), and three were lower by 0.2 to 0.9 eV. 126 reactions' tops moved by 0.15 eV (13% of their mean distance from the gas's level): 12 were lower by 0.2 to 1.3 eV, and 14 higher by 0.2 to 1.0. So the fastest rate at 250 °C moved over a hundredfold on 17 of 75 faces. Both searches share their potentials and their rules for sites, and can miss the same path.", "Outside the rates, energies are electronic ones, extrapolated to no smearing, with no zero-point, thermal or entropy terms and no spin–orbit coupling. They hold for this slab and coverage, and the slab's size wasn't varied for this case.", "These are calculated steps on ideal slabs, and no forecast of whether or where a film grows, even where the methods agree. A rule that we built on such steps called 22 of 50 published cases of selective deposition rightly (44%), where always saying “no selectivity” gets 25."], "on_the_full_layer": {"the_layer_alone": {"room_above_the_roomiest_site_Å": 3.1, "work_function_eV": 3.3, "dipole_e_Å": 1.37}, "binding": {"doubts": ["Some of these results are doubtful; see the notes after them."], "value": {"quantity": "adsorption energy of the whole precursor, which is negative where it binds", "eV": {"r²SCAN+rVV10": -4.1, "optB88-vdW": -3.22, "rev-vdW-DF2": -2.99}, "agreement": "The slab's 3 methods with dispersion agree on the sign, and span 1.11 eV, or 27% of r²SCAN+rVV10's value."}, "held_by": "bonding of its O to the face's Cu and bonding of its Ru to the face's Cu", "shortest_distances_Å": {"its O to the face's Cu": 1.96}, "height_of_its_Ru_above_the_undisturbed_layer's_highest_heavy_atom_Å": -2.8, "bader_charge_of_the_bound_molecule_e": -2.12, "notes_on_the_results": {"doubts": ["The search moved inhibitors by up to 2.4 Å across the face, and the energies include that. No barrier to those moves was calculated, so the layer may block more than this shows."]}}, "reactions": [{"sort": "scission of its Ru–O bond", "equation": "RuO₄ → RuO₃* + O*"}], "not_searched": ["No further reaction was searched, since in the learned potential the precursor reacts freely with the face itself."], "note_on_the_rates": "The bound precursor hardly leaves at these temperatures, so its metal is taken up however slowly it then reacts.", "rates": {"celsius": [150, 250, 350], "gas_pressure_Pa": 10, "log10_collisions_with_a_site_per_second": [4.3, 4.3, 4.2], "the_whole_molecule": {"vibrations": "estimated", "entropy_of_adsorption_J_per_mol_K_at_250_C_and_1_bar": -172, "desorption": {"log10_prefactor_per_second_at_250_C": 17.0, "arrhenius_activation_energy_eV_at_250_C": {"r²SCAN+rVV10": 4.09, "rev-vdW-DF2": 2.98, "optB88-vdW": 3.21}, "log10_rate_constant_per_second": {"r²SCAN+rVV10": [-31.7, -22.3, -16.0], "rev-vdW-DF2": [-18.5, -11.7, -7.1], "optB88-vdW": [-21.2, -13.9, -8.9], "spread": [13.2, 10.6, 8.9]}}, "log10_share_of_sites_taken_if_it_did_not_react": {"r²SCAN+rVV10": [0.0, 0.0, 0.0], "rev-vdW-DF2": [0.0, 0.0, 0.0], "optB88-vdW": [0.0, 0.0, 0.0], "spread": [0.0, 0.0, 0.0]}}, "reactions": [{"equation": "RuO₄ → RuO₃* + O*"}]}}, "on_the_layer_with_one_molecule_missing": {"the_layer_alone": {"room_above_the_roomiest_site_Å": 5.3, "work_function_eV": 3.8, "dipole_e_Å": 0.95}, "binding": {"origin": "It was proposed on the full layer, and DFT began from that layer's structures less the missing molecule, since the search here had found nothing as low.", "doubts": ["Some of these results are doubtful; see the notes after them."], "value": {"quantity": "adsorption energy of the whole precursor, which is negative where it binds", "eV": {"r²SCAN+rVV10": -3.93, "optB88-vdW": -3.07, "rev-vdW-DF2": -2.9}, "agreement": "The slab's 3 methods with dispersion agree on the sign, and span 1.03 eV, or 26% of r²SCAN+rVV10's value."}, "held_by": "bonding of its O to the face's Cu and bonding of its Ru to the face's Cu", "shortest_distances_Å": {"its O to the face's Cu": 1.97}, "height_of_its_Ru_above_the_undisturbed_layer's_highest_heavy_atom_Å": -2.7, "bader_charge_of_the_bound_molecule_e": -2.06, "notes_on_the_results": {"doubts": ["The precursor binds less strongly here than on the full layer. That layer's pose was tried here too, less the missing molecule, and did worse than there.", "The search moved inhibitors by up to 2.7 Å across the face, and the energies include that. No barrier to those moves was calculated, so the layer may block more than this shows."]}}, "reactions": [{"sort": "scission of its Ru–O bond", "equation": "RuO₄ → RuO₃* + O*", "outcome": "DFT converged a saddle, which in the learned potential leads from the whole precursor to the products.", "doubts": ["Some of these results are doubtful; see the notes after them."], "values": [{"quantity": "energy of the saddle, from the layer and the gas apart", "eV": {"r²SCAN+rVV10": -3.09, "optB88-vdW": -2.18, "rev-vdW-DF2": -2.02}, "agreement": "The slab's 3 methods with dispersion agree on the sign, and span 1.07 eV, or 35% of r²SCAN+rVV10's value."}, {"quantity": "barrier, from the bound precursor to the saddle", "eV": {"r²SCAN+rVV10": 0.84, "optB88-vdW": 0.89, "rev-vdW-DF2": 0.88}, "agreement": "The slab's 3 methods with dispersion span 0.05 eV, or 6% of r²SCAN+rVV10's value."}, {"quantity": "that top less the same reaction's on the clean face, each from its own reactants apart, in its own cell and at its own best site, which needn't be the same one", "eV": {"r²SCAN+rVV10": -0.28, "optB88-vdW": -0.28, "rev-vdW-DF2": -0.23}, "agreement": "The slab's 3 methods with dispersion agree on the sign, and span 0.05 eV, or 18% of r²SCAN+rVV10's value."}, {"quantity": "reaction energy with all the products on the surface, from the layer and the gas apart", "eV": {"r²SCAN+rVV10": -3.4, "optB88-vdW": -2.44, "rev-vdW-DF2": -2.3}, "agreement": "The slab's 3 methods with dispersion agree on the sign, and span 1.10 eV, or 32% of r²SCAN+rVV10's value."}], "states": [{"state": "the reaction's top", "energy_eV": -3.09, "lengths_Å": {"Ru141–O143": 2.72, "Ru141–Cu86": 2.59, "O143–Cu106": 1.86}, "height_of_its_Ru_above_the_undisturbed_layer's_highest_heavy_atom_Å": -3.1, "bonded_neighbours_Å": {"Cu86": "O142 1.94, 9 Cu at 2.35 to 2.66, Ru141 2.59", "Cu106": "O143 1.86, 9 Cu at 2.45 to 2.65", "Ru141": "O144 1.69, O145 1.86, O142 1.89, Cu86 2.59, Cu103 2.62, Cu83 2.69", "O143": "Cu106 1.86, Cu103 1.91, Cu90 1.91"}, "bader_charges_e": {"Cu86": 0.19, "Cu106": 0.26, "Ru141": 1.45, "O143": -1.02}, "moments_muB": {"cell": 1.53, "Cu86": 0.02, "Cu106": 0.0, "Ru141": 0.9, "O143": 0.03}, "work_function_eV": 4.3, "dipole_e_Å": 0.55}, {"state": "the products on the surface", "energy_eV": -3.4, "lengths_Å": {"Ru141–O143": 3.71, "Ru141–Cu86": 2.63, "O143–Cu106": 1.86}, "height_of_its_Ru_above_the_undisturbed_layer's_highest_heavy_atom_Å": -3.0, "bonded_neighbours_Å": {"Cu86": "O142 1.99, 9 Cu at 2.45 to 2.67, Ru141 2.63", "Cu106": "O143 1.86, 9 Cu at 2.46 to 2.66", "Ru141": "O144 1.66, O142 1.87, O145 1.90, Cu83 2.58, Cu86 2.63, Cu84 2.91", "O143": "Cu106 1.86, Cu90 1.87, Cu103 1.88"}, "bader_charges_e": {"Cu86": 0.19, "Cu106": 0.26, "Ru141": 1.36, "O143": -1.01}, "moments_muB": {"cell": 0.55, "Cu86": 0.0, "Cu106": 0.0, "Ru141": 0.36, "O143": 0.0}, "work_function_eV": 4.26, "dipole_e_Å": 0.58}], "positions_Å": {"the reaction's top": "Cu83 -1.44 2.48 12.17; Cu84 0.75 3.78 12.25; Cu86 0.82 1.24 11.93; Cu90 0.79 -1.34 12.27; Cu91 2.94 -0.02 12.25; Cu103 -1.52 0.00 12.23; Cu106 -1.53 -2.62 12.23; Ru141 -0.34 1.18 14.25; O142 1.32 0.50 13.65; O143 -0.78 -1.35 13.36; O144 -1.36 0.73 15.52; O145 -0.30 2.97 13.75"}, "notes_on_the_results": {"doubts": ["The search moved inhibitors by up to 1.7 Å across the face, and the energies include that. No barrier to those moves was calculated, so the layer may block more than this shows."]}}], "not_searched": ["No further reaction was searched, since in the learned potential the precursor reacts freely with the face itself."], "note_on_the_rates": "The bound precursor hardly leaves at these temperatures, so its metal is taken up however slowly it then reacts.", "rates": {"celsius": [150, 250, 350], "gas_pressure_Pa": 10, "log10_collisions_with_a_site_per_second": [4.3, 4.3, 4.2], "the_whole_molecule": {"vibrations": "estimated", "entropy_of_adsorption_J_per_mol_K_at_250_C_and_1_bar": -172, "desorption": {"log10_prefactor_per_second_at_250_C": 17.0, "arrhenius_activation_energy_eV_at_250_C": {"r²SCAN+rVV10": 3.92, "rev-vdW-DF2": 2.89, "optB88-vdW": 3.06}, "log10_rate_constant_per_second": {"r²SCAN+rVV10": [-29.7, -20.7, -14.7], "rev-vdW-DF2": [-17.4, -10.8, -6.4], "optB88-vdW": [-19.4, -12.5, -7.7], "spread": [12.3, 9.9, 8.3]}}, "log10_share_of_sites_taken_if_it_did_not_react": {"r²SCAN+rVV10": [0.0, 0.0, 0.0], "rev-vdW-DF2": [0.0, 0.0, 0.0], "optB88-vdW": [0.0, 0.0, 0.0], "spread": [0.0, 0.0, 0.0]}}, "reactions": [{"equation": "RuO₄ → RuO₃* + O*", "note": "By r²SCAN+rVV10 at 150 °C its product mostly falls back, so its rate rests on the assumed further step, and would be higher if that is quicker, as when its parts move apart on the metal or one of them desorbs.", "vibrations": "from the clean face and estimated", "over_its_transition_state_from_the_bound_molecule": {"log10_prefactor_per_second_at_250_C": 13.2, "arrhenius_activation_energy_eV_at_250_C": {"r²SCAN+rVV10": 0.88, "rev-vdW-DF2": 0.93, "optB88-vdW": 0.94}, "log10_rate_constant_per_second": {"r²SCAN+rVV10": [2.7, 4.7, 6.0], "rev-vdW-DF2": [2.1, 4.2, 5.7], "optB88-vdW": [2.0, 4.1, 5.6], "spread": [0.7, 0.6, 0.4]}}, "log10_reverse_rate_constant_per_second": {"r²SCAN+rVV10": [8.8, 9.5, 10.0], "rev-vdW-DF2": [9.1, 9.8, 10.2], "optB88-vdW": [9.3, 9.9, 10.3], "spread": [0.5, 0.4, 0.3]}, "log10_rate_of_first_reaching_its_product_per_site_per_second": {"r²SCAN+rVV10": [2.7, 4.1, 4.2], "rev-vdW-DF2": [2.1, 4.0, 4.2], "optB88-vdW": [2.0, 3.9, 4.2], "spread": [0.7, 0.2, 0.0]}, "log10_rate_per_site_per_second": {"r²SCAN+rVV10": [-6.1, -4.8, -3.9], "rev-vdW-DF2": [-7.0, -5.5, -4.5], "optB88-vdW": [-7.3, -5.8, -4.7], "spread": [1.2, 1.0, 0.8]}}]}}, "run_times": ["annealing of the layer with the learned potential PET-MAD and D3(BJ), 2 runs (140 to 172 atoms): 351 to 1,108 s each on 16 vCPUs (AMD EPYC, Intel Xeon).", "search for the precursor's poses on the layer with the learned potential PET-MAD and D3(BJ), 2 runs (145 to 177 atoms): 896 to 1,223 s each on 16 vCPUs (AMD EPYC, Intel Xeon).", "search for the precursor's reaction in the layer with the learned potential PET-MAD and D3(BJ), 2 runs (145 to 177 atoms): 2,781 to 3,254 s each on 16 vCPUs (AMD EPYC).", "r²SCAN+rVV10 relaxation of a molecule in the DFT code, with the learned potential PET-MAD choosing the steps (5 atoms): 27 s on 8 vCPUs (AMD EPYC).", "r²SCAN+rVV10 single point of a molecule in the DFT code, with a search for lower electronic states (5 atoms): 35 s on 8 vCPUs (AMD EPYC).", "r²SCAN+rVV10 relaxation, with the learned potential PET-MAD choosing the steps, 12 runs (140 to 177 atoms): 68 to 1,962 s each on 16 vCPUs (AMD EPYC, Intel Xeon).", "anneals by molecular dynamics, and relaxations with a learned potential, and not DFT, 5 runs (145 to 177 atoms): 67 to 141 s each on one shared H100.", "r²SCAN+rVV10 single point, with a search for lower electronic states, 9 runs (140 to 177 atoms): 986 to 4,808 s each on 16 vCPUs (AMD EPYC, Intel Xeon).", "r²SCAN+rVV10 search for a saddle in the DFT code, with the learned potential PET-MAD choosing the steps, 4 runs (145 to 177 atoms): 751 to 2,205 s each on 16 vCPUs (AMD EPYC, Intel Xeon).", "r²SCAN+rVV10 search for a saddle in the DFT code, with the learned potential PET-MAD choosing the steps, 2 runs (145 to 177 atoms): 1,916 to 4,742 s each on 32 vCPUs (Intel Xeon).", "r²SCAN+rVV10 single point, with a search for lower electronic states, 3 runs (145 to 177 atoms): 632 to 1,156 s each on 32 vCPUs (AMD EPYC, Intel Xeon).", "r²SCAN+rVV10 relaxation, with the learned potential PET-MAD choosing the steps (177 atoms): 1,485 s on 32 vCPUs (Intel Xeon).", "rev-vdW-DF2 single point, with a search for lower electronic states, 6 runs (140 to 177 atoms): 547 to 2,053 s each on 16 vCPUs (AMD EPYC, Intel Xeon).", "optB88-vdW single point, with a search for lower electronic states, 6 runs (140 to 177 atoms): 642 to 2,672 s each on 16 vCPUs (AMD EPYC, Intel Xeon).", "rev-vdW-DF2 single point of a molecule in the DFT code, with a search for lower electronic states (5 atoms): 14 s on 8 vCPUs (AMD EPYC).", "optB88-vdW single point of a molecule in the DFT code, with a search for lower electronic states (5 atoms): 13 s on 8 vCPUs (AMD EPYC).", "rev-vdW-DF2 single point, with a search for lower electronic states, 3 runs (145 to 177 atoms): 399 to 1,030 s each on 32 vCPUs (AMD EPYC, Intel Xeon).", "optB88-vdW single point, with a search for lower electronic states, 3 runs (145 to 177 atoms): 1,084 to 1,164 s each on 32 vCPUs (AMD EPYC, Intel Xeon)."]}